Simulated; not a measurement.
{"formula": "RbCuSbCl6", "space_group": "P1", "property": "magnetic ground state among collinear orders", "method": {"name": "r²SCAN+U+rVV10 (U = 3 eV on Cu)", "program": "dft", "known_error": "It can choose the wrong order, or give one to a crystal that really has none, and on three antiferromagnets of divalent Cu in our tests, r²SCAN with a U made the strongest coupling 1.3 to 1.9 times the measured one. Its competing phases and elements may have used any of our builds. Put on one zero, their energies agreed within 0.13 meV per atom in nine of ten, but about one magnetic run in fifty ended in another state."}, "notes": ["The moments are spins alone, and a site's is that within a sphere whose radius is about 0.4 of its atom's shortest bond.", "A label such as Cl2 counts that element's sites, in the structure's order.", "The values with spin–orbit coupling rest on a further run, with no atom moved and the spins started along c. All the others leave it out.", "In our tests on five chlorides and bromides, the gap in r²SCAN with a U was up to 1.5 eV too narrow."], "caution": "Some of these results are doubtful; see the notes after them.", "values": {"magnetic_order": "antiferromagnetic", "kind_of_order_is_decided_in_this_method": true, "net_moment_μB_per_formula_unit": 0.0, "site_moments_μB": {"Cu": [0.58, -0.58], "Cl2": [0.06, -0.06], "Cl4": [0.1, -0.1], "Cl5": [0.08, -0.08], "Cl6": [0.07, -0.07]}, "with_spin_orbit": {"sizes_of_spin_moments_μB": {"Cu": 0.58}}, "without_it_on_the_same_k_points": {"sizes_of_spin_moments_μB": {"Cu": 0.58}}, "list_of_orders": [{"order": "the ground state's order (spins opposed in none of the Cu–Cu pairs at 5.83 Å, all at 6.52 Å and none at 6.94 Å)", "energy_meV_per_magnetic_atom": -1.9}, {"order": "spins opposed in none of the Cu–Cu pairs at 5.83 Å, all at 6.52 Å and all at 6.94 Å", "energy_meV_per_magnetic_atom": -1.8}, {"order": "spins opposed in all of the Cu–Cu pairs at 5.83 Å, all at 6.52 Å and none at 6.94 Å", "energy_meV_per_magnetic_atom": -1.7}, {"order": "spins opposed in all of the Cu–Cu pairs at 5.83 Å, all at 6.52 Å and all at 6.94 Å", "energy_meV_per_magnetic_atom": -1.7}, {"order": "parallel spins", "energy_meV_per_magnetic_atom": 0}]}, "structure": {"cell": {"a": 6.522, "b": 7.211, "c": 5.827, "alpha": 91.08, "beta": 89.63, "gamma": 119.55}, "sites": [["Rb", "1a", 0, 0, 0], ["Cu", "1a", 0.6602, 0.332, 0.6521], ["Sb", "1a", 0.3375, 0.6706, 0.627], ["Cl", "1a", 0.0064, 0.7107, 0.4561], ["Cl", "1a", -0.0027, 0.4226, 0.8824], ["Cl", "1a", 0.4324, 0.9234, 0.9469], ["Cl", "1a", 0.3392, 0.2683, 0.4508], ["Cl", "1a", 0.5663, 0.5213, 0.9143], ["Cl", "1a", 0.713, 0.0813, 0.4543]], "relaxed_in": "r²SCAN+U+rVV10 (U = 3 eV on Cu)", "starting_structure": "a calculated one from the Alexandria database"}, "ground_state": {"method": "r²SCAN+U+rVV10", "program": "dft", "energy_above_hull_meV_per_atom": 54}, "notes_on_the_results": {"notes": ["By their coarse meshes of k-points, the list's energies can be several meV off.", "The crystal's relaxation moved far from the starting structure.", "Spins are parallel out to 5.83 Å, and opposed in all of the Cu–Cu pairs at 6.52 Å and in none at 6.94 Å. The spins form alternating (1 −1 0) layers, 5.9 Å apart.", "This is the lowest state found from 13 collinear starts. The list's distances and energies, per Cu, are from rougher runs with fewer k-points, on the structure relaxed from parallel spins. With the full k-points, and relaxed only where that promised a gain, this state lies 1.9 meV per Cu below parallel spins. Relaxing this order promised next to no gain, so its structure is the one to which the parallel start relaxed. The list leaves out further states, from 0.0 up.", "The electrons with a U may settle in several states, and this is the lowest that a search found in this cell."]}}